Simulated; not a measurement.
{"formula": "NdP3O9·3H2O", "space_group": "P-6", "property": "elastic stiffness", "method": {"name": "r²SCAN, from the stresses under strains of about 1% with the atoms relaxed, at 0 K", "program": "our DFT code", "known_error": "In our tests of r²SCAN on semiconductors and insulators without moments, the bulk modulus was typically 6% from the measured one (167 crystals), and the shear modulus 4%, mostly too high (57)."}, "notes": ["The constants are the independent ones, in Voigt's notation, with x along a and y in the plane of a and b.", "The first three moduli are a polycrystal's, as Hill's means of Reuss's and Voigt's bounds, and they give the sound speeds and the Debye temperature. The hydrostatic bulk modulus is a single crystal's, in the limit of zero pressure. The minimum conductivity is Cahill's estimate of what vibrations alone would carry in the same solid fully disordered, at high temperature, and isn't the crystal's.", "An elastically stable crystal can still have unstable vibrations.", "With 4f held in the core, any softening from those electrons' order or their response to a strain is left out. In our tests on 19 such crystals of trivalent lanthanides, eight of them elements, the bulk modulus was typically 4% from the measured one.", "The remaining notes are on the crystal's structure and ground state.", "Nd is calculated as trivalent, with its 4f electrons held in the core, so their moment and levels are left out. Its PAW file is pslibrary's, regenerated with an added f projector that was set by agreement with VASP.", "The gap in r²SCAN is usually too narrow, but the 4f levels that are left out, above all Pr's and Tb's, can really lie inside a wide gap, and make the real one narrower still."], "caution": "Some of these results are doubtful; see the notes after them.", "values": {"bulk_modulus_GPa": 45.1, "shear_modulus_GPa": 21.6, "young_modulus_GPa": 56.0, "poisson_ratio": 0.29, "elastically_stable": true, "elastic_constants_GPa": {"C11": 68.3, "C12": 8.0, "C13": 41.4, "C33": 151, "C44": 12.7}, "density_g_per_cm3": 3.08, "hydrostatic_bulk_modulus_GPa": 38.1, "bulk_modulus_bounds_GPa": [38.1, 52.2], "shear_modulus_bounds_GPa": [19.0, 24.3], "universal_anisotropy_index": 1.8, "bulk_over_shear_modulus": 2.09, "young_moduli_along_x_y_z_GPa": [56.8, 56.8, 106], "linear_compressibilities_along_x_y_z_per_TPa": [13.5, 13.5, -0.8], "longitudinal_sound_speed_km_per_s": 4.9, "transverse_sound_speed_km_per_s": 2.65, "mean_sound_speed_km_per_s": 2.96, "debye_temperature_K": 400, "minimum_lattice_thermal_conductivity_W_per_m_K": 1.2}, "structure": {"cell": {"a": 6.657, "c": 6.105}, "sites": [["Nd", "1a", 0, 0, 0], ["H", "6l", 0.0402, 0.4909, 0.1249], ["P", "3k", 0.3848, 0.2772, 0.5], ["O", "3j", 0.0324, 0.3977, 0], ["O", "3k", 0.4764, 0.0964, 0.5], ["O", "6l", 0.2653, 0.2595, 0.2894]], "relaxed_in": "r²SCAN", "starting_structure": "a calculated one from the Materials Project"}, "ground_state": {"method": "r²SCAN", "program": "our DFT code", "energy_above_hull_meV_per_atom": 32, "magnetic_order_without_4f_moments": "none"}, "notes_on_the_results": {"notes": ["The crystal is so anisotropic that its polycrystal's bulk modulus, and what follows from that, is only a rough guide."]}, "run_times": {"this_property": ["Our DFT code, r²SCAN relaxation in a fixed cell for the elastic constants, 5 runs (22 atoms, 5×5×5 k-mesh): from 15 s (2 steps) to 57 s (8 steps) on 16 vCPUs (AMD EPYC), summing to 2.7 min."]}}